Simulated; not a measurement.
{"formula": "ScNiZn", "space_group": "Cmcm", "property": "Bader charges", "method": {"name": "r²SCAN, with Bader's analysis of the density", "program": "our DFT code", "known_error": "In our tests on over 100 crystals, our DFT code's and VASP's mean charges of an element differed by 0.01 e in the median, and by about 0.3 e at most, in perchlorates, where our DFT code's match a calculation with all the electrons."}, "notes": ["A Bader charge is not an oxidation state: in a salt it's usually smaller, and in an alloy it also counts how the atoms share the space.", "Our own script averages the atoms' charges, and gives any maximum of the density on a bond between two like atoms of a non-metal or metalloid to those atoms.", "Electrons between the atoms, as in an electride, count as an atom's unless the density has a maximum there."], "structure": {"cell": {"a": 4.041, "b": 8.914, "c": 5.082}, "sites": [["Sc", "4c", 0, 0.2943, 0.25], ["Ni", "4c", 0, 0.5894, 0.25], ["Zn", "4a", 0, 0, 0]], "relaxed_in": "r²SCAN", "starting_structure": "a calculated one, made by putting other elements into a structure from the Materials Project or the Crystallography Open Database and relaxing it with the learned potential PET-OMat"}, "values": {"mean_charges_e": {"Sc": 1.51, "Ni": -1.19, "Zn": -0.32}, "mean_basin_volumes_Å3": {"Sc": 11.4, "Ni": 18.6, "Zn": 15.8}}, "ground_state": {"method": "r²SCAN", "program": "our DFT code", "energy_above_hull_meV_per_atom": 0, "magnetic_order": "none"}, "run_times": {"this_property": ["Our DFT code, r²SCAN single point with Bader charges (6 atoms, 960 k-points): 29 s on 4 vCPUs (AMD EPYC)."]}}